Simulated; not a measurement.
{"formula": "Zr3N4", "space_group": "I-43d", "property": "relaxed structure and ground state", "method": {"name": "SCAN", "program": "VASP 6.6.1", "in_general": "The crystal is relaxed with density functional theory in VASP, a plane-wave PAW code, using SCAN, a meta-GGA functional, with spin. DFT starts from a learned potential's guess (PET-MAD or PET-OMat) where that lies near the starting structure, and from the starting structure too where the guess goes far. A few collinear magnetic orders are tried wherever a moment survives, and the relaxation keeps the starting symmetry unless such an order lowers it. All this is at 0 K, for perfectly ordered crystals, without zero-point energy, spin–orbit coupling, a Hubbard U or long-range dispersion forces. VASP gives the energies, forces and stresses, and our own optimiser moves the atoms and the cell, with the stress corrected for the finite cutoff."}, "values": {"volume_Å3_per_atom": 11.08, "density_g_per_cm3": 7.06, "formation_energy_eV_per_atom": -1.765, "band_gap_eV": 0.99, "least_direct_gap_eV": 0.99, "magnetic_order": "none"}, "structure": {"cell": {"a": 6.77}, "sites": [["Zr", "12a", 0.375, 0, 0.25], ["N", "16c", 0.0656, 0.0656, 0.0656]], "relaxed_in": "SCAN", "starting_structure": "a measured one from the Crystallography Open Database", "before_relaxation": {"space_group": "I-43d", "cell": {"a": 6.74}, "sites": [["Zr", "12a", 0.375, 0, 0.25], ["N", "16c", 0.063, 0.063, 0.063]]}}, "measured": ["Measured at an unlisted temperature: a = 6.740 Å (Zerr et al., Nature Materials, 2003; COD 1533301). That crystal was made under high pressure. The relaxed volume is 1.3% larger. In the measured cell, the relaxed fractional coordinates put every atom within 0.03 Å of its measured place."], "notes_on_the_results": {"notes": ["Relaxed Zr₃N₄: space group I-43d, 14 atoms in the primitive cell, 11.08 Å³ per atom, 7.06 g/cm³", "Neighbours: Zr has 8 N (4 at 2.22 and 4 at 2.48 Å) and 12 Zr (8 at 3.17 and 4 at 3.78 Å). N has 6 Zr (3 at 2.22 and 3 at 2.48 Å).", "Formation energy: −1.765 eV per atom, from ω-Zr (space group P6/mmm; SCAN puts this form 15 meV per atom lower than hcp Zr) and N₂ molecules.", "Magnetism: no moments survive from a start with parallel spins.", "Band gap (SCAN): 0.99 eV, direct, at Γ."]}, "run_times": {"this_calculation": ["VASP, SCAN single point, 3 runs (14 atoms): from 3.5 min (5×5×5 k-mesh) to 59 min (3×3×3 k-mesh, spin-polarised, light settings) on 4 vCPUs (AMD EPYC), summing to 68 min.", "The learned potential PET-OMat, finite-difference Hessian to precondition DFT's relaxation (14 atoms): 6 s on 4 vCPUs (Intel Xeon).", "VASP, SCAN relaxation (14 atoms, 4×4×4 k-mesh, 3 steps): 4.5 min on 16 vCPUs (AMD EPYC).", "VASP, SCAN single point with band energies (14 atoms, 5×5×5 k-mesh, bands at 49 k-points): 5.0 min on 16 vCPUs (AMD EPYC).", "Together these used 7.1 vCPU-hours."]}}